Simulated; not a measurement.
{"formula": "In5SnBi", "space_group": "P4/mmm", "property": "orbital make-up of the electronic states", "method": {"name": "r²SCAN, with Löwdin's projections of the states", "program": "our DFT code", "known_error": "In our tests on 61 crystals, our DFT code and VASP agreed within 0.05 eV on a centre and 1 point on a share nine times in ten, but another choice of orbitals often changes a share by 10 to 60% of itself, and typically moves a centre by 0.1 eV, or by 0.3 for an early metal's d and 0.7 for a metal's p."}, "notes": ["Our DFT code projects the states on free atoms' orbitals, made orthogonal by Löwdin's method, and our own script averages over energy, so counts and shares are approximate.", "A shell's centre is the mean energy of the middle 80% of its filled states, over all its element's atoms, and its marks are the means around their 10% and 90% points. Its count includes its share of the bonds, so a formally empty shell has one too.", "Energies are from the Fermi level, and states are counted down to −17 eV. A shell may have gaps between its marks, so its centre is a mean and needn't be a level. Weight in a distant band can pull a mark far out, and the centre too.", "Densities of states are of both spins, and are converged to about 5%, except beside narrow peaks and in dips. Those at the Fermi level are averaged over about 0.1 eV, so beside a steep edge they take in its tail.", "The rest of the states lies in shells that aren't named, such as most elements' outer s, or in no orbital, as between the atoms.", "These states are calculated without spin–orbit coupling, which would split Bi 6p, In 5p and Sn 5p.", "The remaining notes are on the crystal's structure and ground state.", "r²SCAN puts grey tin, the reference for Sn, about 0.1 eV per atom too far below white tin, the metal (against the real difference in Mehl et al., arXiv:2010.07168). So a metal's formation energy can be about 0.1 eV too high for each Sn atom, as our fit to measured intermetallics also finds, with a wide scatter. That changes its energy above the hull only where elemental Sn is a competing phase."], "structure": {"cell": {"a": 4.5, "c": 9.942}, "sites": [["In", "1a", 0, 0, 0], ["In", "4i", 0, 0.5, 0.2644], ["Sn", "1c", 0.5, 0.5, 0], ["Bi", "1d", 0.5, 0.5, 0.5]], "relaxed_in": "r²SCAN", "starting_structure": "a calculated one from the Alexandria database"}, "values": {"filled_shells": {"In 5s": {"electrons_per_atom": 1.3, "centre_eV": -4.64, "lower_mark_eV": -8.2, "upper_mark_eV": -1.0}, "In 5p": {"electrons_per_atom": 1.7, "centre_eV": -3.6, "lower_mark_eV": null, "upper_mark_eV": -0.7}, "Sn 5s": {"electrons_per_atom": 1.6, "centre_eV": -6.55, "lower_mark_eV": -9.4, "upper_mark_eV": -1.9}, "Sn 5p": {"electrons_per_atom": 2.3, "centre_eV": -3.06, "lower_mark_eV": -7.1, "upper_mark_eV": -0.5}, "Bi 6s": {"electrons_per_atom": 1.7, "centre_eV": -10.66, "lower_mark_eV": -11.7, "upper_mark_eV": -4.6}, "Bi 6p": {"electrons_per_atom": 3.1, "centre_eV": -2.62, "lower_mark_eV": -6.1, "upper_mark_eV": -0.5}}, "states_at_the_fermi_level_per_eV_per_atom": 0.47, "mean_states_per_eV_per_atom_in_ranges_from_the_fermi_level": {"−1.5 to 0 eV": 0.48, "−0.3 to 0 eV": 0.44, "0 to 0.3 eV": 0.48, "0 to 1.5 eV": 0.47}, "shares_at_the_fermi_level_percent": {"In 5p": 40, "In 5s": 22, "Bi 6p": 17, "Sn 5p": 16, "Sn 5s": 2, "Bi 6s": 1, "the rest": 3}, "states_at_the_fermi_level_per_eV_per_atom_of_its_element": {"In 5s": 0.14, "In 5p": 0.26, "Sn 5s": 0.064, "Sn 5p": 0.52, "Bi 6s": 0.039, "Bi 6p": 0.55}}, "ground_state": {"method": "r²SCAN", "program": "our DFT code", "energy_above_hull_meV_per_atom": 99, "magnetic_order": "none"}, "notes_on_the_results": {"notes": ["Part of In 5p lies far down, among the s bands, which pull its lower mark down to −9.1 eV, so that isn't given as a value.", "Within 1.5 eV of the Fermi level the density of states, per eV and atom and averaged over about 0.1 eV, is highest (0.57) at +1.00 eV."]}, "run_times": {"this_property": ["Our DFT code, r²SCAN single point with density of states (7 atoms, 256 k-points, 1,575-point k-mesh for the density of states): 15 s on 16 vCPUs (AMD EPYC)."]}}